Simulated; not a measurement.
{"formula": "TiPd4Zn5", "space_group": "P4/mmm", "property": "magnetic moments under pressure", "method": {"name": "r²SCAN, from cells of slightly less and more volume with the shape and atoms relaxed, at 0 K", "program": "dft", "known_error": "In our tests of r²SCAN on three strongly magnetic metals, the net moment's fall with pressure was within 12% of the measured one in two of them, but three times too small in YFe₂, and in 29 crystals whose d ln m/d ln V was 1 or more, another meta-GGA found no magnetic order in half, and typically differed by a factor of two in the rest."}, "notes": ["The remaining notes are on the crystal's structure and ground state.", "r²SCAN can give a metal moments that are too large, or that the real one lacks, and can choose the wrong order."], "caution": "Some of these results are doubtful; see the notes after them.", "structure": {"cell": {"a": 3.057, "c": 15.241}, "sites": [["Ti", "1a", 0, 0, 0], ["Pd", "2g", 0, 0, 0.2077], ["Pd", "2g", 0, 0, 0.4026], ["Zn", "1d", 0.5, 0.5, 0.5], ["Zn", "2h", 0.5, 0.5, 0.1117], ["Zn", "2h", 0.5, 0.5, 0.3043]], "relaxed_in": "r²SCAN", "starting_structure": "a calculated one from the Alexandria database"}, "values": {"log_moment_slope_with_log_volume": 1.61, "hydrostatic_bulk_modulus_GPa": 146}, "ground_state": {"method": "r²SCAN", "program": "dft", "energy_above_hull_meV_per_atom": 34, "magnetic_order": "antiferromagnetic", "kind_of_order_is_decided_in_this_method": false}, "notes_on_the_results": {"notes": ["With 2% less and more volume (steps of 0.02 in ln V), and the shape and atoms relaxed, in the same magnetic order, the pressure changes by +3.07 and −2.78 GPa, which is a bulk modulus of 146 GPa. Each 1% of volume changes a by 0.34% and c by 0.33%.", "The integral of the spin density's size, which is 0.11 μB per atom, changes by −3.18% when squeezed and by +3.26% when stretched, so d ln m/d ln V is 1.61.", "In this method a strain lowers the structure's energy, so it is mechanically unstable, and these results are for it with its symmetry kept.", "The remaining notes are on the crystal's structure and ground state.", "Started from a learned potential's guess instead, DFT relaxes the crystal into another form, with space group P4/mmm and 14.25 Å³ per atom, which is 3 meV per atom lower.", "The magnetic order is undecided, since the lowest states are too close to rank with confidence."]}, "run_times": {"this_property": ["r²SCAN relaxation in a fixed cell, 7 runs (20 atoms, 324 k-points, spin-polarised): from 33 s (2 steps) to 49 s (4 steps) on 16 vCPUs (AMD EPYC), summing to 4.6 min."]}}